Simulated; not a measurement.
{"formula": "K2Sb2Se5", "space_group": "P-1", "property": "Mössbauer parameters", "of": {"nucleus": "121Sb"}, "method": {"name": "r²SCAN+rVV10", "program": "dft", "known_error": "In our tests its isomer shifts missed 16 measured ones by 0.5 mm/s on average, and its quadrupole couplings missed 83 measured ones of various elements, three of them Sb's, by 10% in the median."}, "notes": ["The parameters are for atoms at rest. Velocities are for the γ ray of 37.13 keV. The coupling is eQVzz, for the ground level's tabulated quadrupole moment Q of −543 mb (Stone, IAEA, INDC(NDS)-0833, 2021).", "The isomer shift is against InSb, from the density at the nucleus by a straight line that is fitted to the measured shifts of 16 sites. In our tests that line put InSb itself at +0.47 mm/s, and not at zero. How well it ranks similar crystals hasn't been tested.", "Spin–orbit coupling is left out, which can move the gradients at and beside Sb. In our tests it moved some heavy elements' by next to nothing, and Bi's in Bi₂Se₃ by over half.", "The remaining notes are on the crystal's structure and ground state.", "Without spin–orbit coupling, a narrow gap in r²SCAN+rVV10 of a compound of Sb, Te, Hg or Tl can be too wide as well as too narrow."], "values": {"sites": {"Sb": {"isomer_shift_mm_per_s": -4.52, "quadrupole_coupling_mm_per_s": 7.62, "Vzz_1e21_V_per_m2": -17.4, "asymmetry": 0.55, "Vzz_axis": "at 50° to its shortest bond (to Se)"}}}, "structure": {"cell": {"a": 5.842, "b": 7.181, "c": 7.836, "alpha": 107.86, "beta": 112.94, "gamma": 88.96}, "sites": [["K", "2i", 0.432, 0.1878, 0.8556], ["Sb", "2i", 0.1465, 0.3165, 0.3373], ["Se", "1a", 0, 0, 0], ["Se", "2i", 0.084, 0.5923, 0.1742], ["Se", "2i", 0.2866, 0.7015, 0.6457]], "relaxed_in": "r²SCAN+rVV10", "starting_structure": "a calculated one from the Alexandria database"}, "ground_state": {"method": "r²SCAN+rVV10", "program": "dft", "energy_above_hull_meV_per_atom": 82, "magnetic_order": "none"}, "notes_on_the_results": {"notes": ["By Löwdin's projections, Sb's valence shell holds 1.82 s and 2.59 p electrons, of which the p orbital along the axis of Vzz holds 0.99 electrons, and the two across it 0.80 each on average. These counts move charge from anions to cations, so they compare only between sites with like neighbours, and to about 0.03 electron. In our tests an imbalance of under 0.2 electron followed the gradient poorly. In a few test crystals an s electron was worth about −19 mm/s of shift, and a p electron +1."]}, "run_times": {"this_property": ["r²SCAN+rVV10 single point with electric field gradients (9 atoms, 160 k-points): 18 s on 16 vCPUs (Intel Xeon).", "r²SCAN+rVV10 single point (9 atoms, 160 k-points): 17 s on 16 vCPUs (Intel Xeon).", "Together these used 9.3 vCPU-minutes."]}}